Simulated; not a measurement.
{"material": "amorphous SiO₂/largely crystalline HfO₂ with an oxide layer of 75% Ge and 25% Pm", "family": "dipole layers between amorphous silica and largely crystalline hafnia", "design": {"dopant": "Ge", "codopant": "Pm", "share": 25}, "added_cations_1e14_per_cm2": {"Ge": 5.44, "Pm": 1.81}, "method": "Learned potentials made this structure. NEP89 quenched the two films, and PET-MAD relaxed them, and then, with every mass set to 25 u, melted the middle of the stack at 5000 K, held it at 3200 K for 4.5 ps, cooled it to 1400 K in 9 ps and then to 100 K, and relaxed it. r²SCAN in our DFT code at 500 eV (PAW, Γ point, dipole correction) then relaxed it for up to 12 steps, towards 0.12 eV/Å. Atoms tagged 0 stayed where the potentials put them, and those tagged 2 moved as one body. The undoped stacks' and crystalline oxides' values were calculated beforehand in our DFT code, with the same PAW files. A threshold shift is the vacuum step of a blank, which is the same stack with a layer of HfO₂, less this stack's. The learned potential is poor for open 4f shells, so it melted La in place of Pm, and only the DFT relaxation tells the two apart. There Pm is trivalent, with its 4f electrons held in the core, so their levels are left out of the gap.", "check_against_measurements": "This method missed its check: for six elements, differences between mean shifts were 0.32 V off, where 0.25 was allowed and predicting no change gives 0.44. That supports a large change's direction, and not its size. The other quantities are unchecked. No measured shift was compared for Ge. No measured shift was compared for Pm.", "limits": "There is no silicon channel, gate metal or fixed charge, and the layer was put at the interface by hand. The potentials have no explicit long-range electrostatics. PET-MAD's energies favour large dipoles more than r²SCAN's do, so it probably exaggerates differences between layers. The slab's free faces can set its gap. The melt's height is fixed by an assumed volume for each oxide, which the added thickness mostly repeats.", "note": "This is one small glass. Its step scatters from glass to glass by 0.6 to 1.2 V, depending on the layer, so only the mean of many is a prediction. A state's shares are as our DFT code divides it among the atoms, and another division would give other shares.", "caution": "Some of these results are doubtful; see the notes after them.", "zero_of_the_shifts": "The blank only adds HfO₂ to HfO₂, which should shift nothing, yet its vacuum step lies 0.26 ± 0.05 V from that of the stack with no layer, for an unknown cause. So the zero of these shifts is unsure by about that much, and those from the blank were mostly more negative than the measured ones. This layer's mean shift is negative from the blank and positive from the stack with no layer, so the calculation doesn't show which way it moves a threshold.", "threshold_shift_of_all_cells_V": {"mean": -0.128, "standard_error": 0.075, "cells": 126, "mean_from_the_stack_with_no_layer": 0.147}, "r2SCAN": {"vacuum_step_hafnia_less_silica_eV": -2.55, "slab_gap_eV": 3.224, "highest_filled_state_shares": {"O": 0.95, "Si": 0.02, "Hf": 0.0, "Ge": 0.02, "Pm": 0.01}, "lowest_empty_state_shares": {"O": 0.54, "Si": 0.01, "Hf": 0.06, "Ge": 0.35, "Pm": 0.03}, "threshold_shift_V": 1.088, "largest_force_left_eV_per_angstrom": 0.064, "dopants": {"Ge": {"effective_coordination_number": 4.11, "oxygen_bond_angstrom": 1.766, "share_of_its_oxygens_on_Si": 0.27, "share_of_its_oxygens_on_Hf": 0.55}, "Pm": {"effective_coordination_number": 4.99, "oxygen_bond_angstrom": 2.339, "share_of_its_oxygens_on_Si": 0.45, "share_of_its_oxygens_on_Hf": 0.45}}, "Si_O_Si_bridges": 41, "oxygens_on_one_Si": 14, "O_O_bonds": 0}, "structure_from_the_learned_potentials": {"cell_angstrom": [10.5, 10.5, 29.0], "elements": "O Si O O O O O O O O O O O Si Si Si O O Si Si O O O O Si Si O Si Si O Si O Si O O O O Si O Si Si O O O Si O O O O O Si O O O O O O O Si O Si O Si O O Si Si Si Si O O O Hf O O Hf Hf O O O O O O O O O O O O Hf O O O Hf O Hf O O O O O O Hf O Hf O O Hf Hf Hf O O Hf O O O Hf Hf O O O O Hf O Hf Hf O Hf O Hf O Hf O O Hf Hf O O O Hf O O O Hf O Ge O Ge O O O O O O Ge Pm O O O Ge Ge Ge O O O O Pm", "tags": "01100111000100001100110111110001100100111000001010010110000111100011001111121122222111212221111211212221112211212222112211212122112221122211121211111111111111111111111", "positions_angstrom": [[9.02, 7.674, 6.031], [10.046, 7.763, 11.301], [3.127, 7.272, 10.63], [6.569, 7.898, 8.641], [5.704, 0.952, 7.682], [2.802, 8.909, 12.599], [7.971, 5.251, 11.869], [2.565, 1.93, 9.296], [7.184, 9.766, 6.093], [5.627, 4.313, 5.465], [6.888, 3.154, 7.349], [1.071, 2.572, 11.276], [9.786, 10.264, 5.99], [10.114, 6.482, 6.369], [3.222, 9.884, 6.311], [6.782, 3.162, 5.721], [6.636, 9.51, 12.809], [10.067, 7.022, 12.766], [4.653, 4.762, 6.73], [9.652, 3.538, 6.005], [5.803, 5.989, 10.424], [0.615, 6.901, 10.414], [3.261, 10.345, 7.863], [5.785, 2.713, 9.715], [6.364, 5.343, 11.829], [2.016, 6.374, 9.81], [2.232, 9.881, 10.202], [10.321, 5.775, 13.777], [9.175, 4.836, 8.627], [6.327, 1.685, 5.231], [5.993, 0.391, 6.158], [7.19, 9.949, 10.268], [2.881, 9.55, 14.051], [0.166, 2.249, 5.864], [3.303, 5.57, 6.306], [10.299, 4.372, 12.941], [5.41, 5.811, 7.696], [2.508, 6.942, 6.723], [4.738, 9.334, 10.904], [5.214, 2.647, 11.228], [7.82, 8.718, 9.382], [2.224, 7.022, 8.315], [3.272, 8.268, 6.23], [9.987, 6.098, 7.961], [8.67, 9.215, 6.521], [1.891, 0.118, 5.69], [10.337, 9.313, 11.559], [4.352, 3.371, 7.567], [5.604, 1.159, 11.742], [10.084, 5.055, 5.558], [0.534, 0.724, 6.393], [9.783, 4.347, 10.028], [1.067, 7.062, 6.011], [0.367, 8.389, 16.494], [5.912, 3.802, 12.088], [8.748, 9.251, 8.143], [8.274, 3.358, 5.149], [9.363, 3.619, 7.588], [5.638, 2.512, 8.156], [3.656, 2.999, 11.319], [6.05, 10.138, 11.407], [2.773, 8.458, 15.268], [2.299, 3.116, 10.423], [4.597, 10.316, 5.591], [0.81, 0.624, 8.023], [6.348, 6.304, 8.896], [3.215, 8.829, 11.025], [1.972, 8.205, 16.646], [2.168, 0.381, 8.912], [7.698, 5.417, 8.891], [8.643, 7.753, 10.405], [2.223, 4.733, 9.91], [8.361, 4.796, 16.342], [9.509, 1.391, 14.794], [7.15, 8.945, 20.202], [1.957, 0.866, 23.418], [10.247, 7.675, 18.202], [8.679, 6.337, 17.803], [3.706, 7.264, 23.85], [3.706, 10.071, 23.79], [7.205, 10.073, 23.798], [7.208, 2.015, 23.848], [3.707, 4.822, 23.796], [5.957, 7.963, 15.224], [7.32, 3.69, 20.265], [5.53, 3.886, 18.464], [8.947, 4.868, 21.842], [0.125, 6.267, 19.658], [8.955, 7.59, 22.034], [8.956, 0.868, 23.42], [5.455, 10.116, 21.837], [8.834, 3.756, 18.335], [0.205, 3.733, 20.2], [5.54, 10.255, 19.686], [0.253, 8.954, 19.893], [1.957, 6.116, 23.422], [7.21, 6.319, 20.008], [2.042, 6.698, 17.298], [8.946, 10.117, 21.836], [2.622, 1.54, 18.874], [7.204, 4.824, 23.804], [5.456, 4.868, 21.841], [5.458, 0.867, 23.422], [1.18, 5.762, 14.675], [5.282, 5.451, 19.735], [3.706, 9.474, 20.169], [3.706, 2.012, 23.848], [0.207, 3.453, 22.322], [0.213, 2.719, 18.359], [1.901, 5.241, 19.769], [1.954, 4.864, 21.84], [10.136, 3.622, 16.324], [3.708, 8.702, 22.319], [1.957, 2.338, 22.031], [5.457, 7.589, 22.037], [1.954, 10.113, 21.835], [2.366, 4.905, 16.003], [8.841, 5.132, 19.826], [0.204, 10.072, 23.788], [0.207, 7.264, 23.848], [7.288, 1.005, 19.92], [7.013, 0.084, 15.442], [0.207, 8.701, 22.318], [5.834, 9.318, 18.032], [7.207, 3.458, 22.325], [8.936, 10.352, 19.629], [7.208, 7.266, 23.851], [3.707, 3.453, 22.322], [0.882, 1.421, 16.857], [7.083, 2.539, 18.601], [0.208, 2.013, 23.847], [8.955, 6.118, 23.425], [5.459, 2.34, 22.036], [1.6, 4.208, 18.043], [6.97, 7.745, 18.445], [5.458, 6.117, 23.426], [8.957, 2.341, 22.034], [0.205, 4.822, 23.793], [5.187, 1.451, 18.516], [1.941, 10.264, 19.591], [3.5, 6.32, 19.983], [1.956, 7.587, 22.033], [3.602, 3.743, 20.088], [7.206, 8.707, 22.322], [8.612, 1.104, 17.728], [0.403, 2.345, 15.415], [5.773, 6.244, 13.054], [5.534, 6.272, 14.788], [6.606, 5.354, 15.768], [7.368, 2.81, 16.345], [0.101, 1.009, 19.556], [1.924, 3.018, 14.938], [3.601, 3.164, 16.905], [2.346, 9.406, 17.744], [3.975, 2.813, 18.598], [3.126, 1.015, 16.292], [9.112, 5.755, 14.862], [5.471, 6.586, 18.145], [8.759, 2.307, 11.83], [6.041, 9.512, 14.439], [8.156, 1.269, 15.996], [9.172, 3.958, 11.631], [1.873, 0.268, 14.298], [4.395, 10.217, 14.407], [8.742, 8.938, 18.191], [3.956, 5.693, 15.234], [10.496, 0.895, 12.285]]}, "structure_after_r2SCAN": {"cell_angstrom": [10.5, 10.5, 29.0], "elements": "O Si O O O O O O O O O O O Si Si Si O O Si Si O O O O Si Si O Si Si O Si O Si O O O O Si O Si Si O O O Si O O O O O Si O O O O O O O Si O Si O Si O O Si Si Si Si O O O Hf O O Hf Hf O O O O O O O O O O O O Hf O O O Hf O Hf O O O O O O Hf O Hf O O Hf Hf Hf O O Hf O O O Hf Hf O O O O Hf O Hf Hf O Hf O Hf O Hf O O Hf Hf O O O Hf O O O Hf O Ge O Ge O O O O O O Ge Pm O O O Ge Ge Ge O O O O Pm", "tags": "01100111000100001100110111110001100100111000001010010110000111100011001111121122222111212221111211212221112211212222112211212122112221122211121211111111111111111111111", "positions_angstrom": [[9.02, 7.674, 6.031], [10.013, 7.923, 11.139], [3.08, 7.268, 10.667], [6.569, 7.898, 8.641], [5.704, 0.952, 7.682], [2.892, 9.034, 12.545], [7.874, 5.318, 11.829], [2.527, 1.924, 9.351], [7.184, 9.766, 6.093], [5.627, 4.313, 5.465], [6.888, 3.154, 7.349], [1.014, 2.621, 11.324], [9.786, 10.264, 5.99], [10.114, 6.482, 6.369], [3.222, 9.884, 6.311], [6.782, 3.162, 5.721], [6.467, 9.596, 12.741], [9.97, 7.229, 12.603], [4.653, 4.762, 6.73], [9.652, 3.538, 6.005], [5.726, 5.992, 10.378], [0.577, 6.995, 10.331], [3.261, 10.345, 7.863], [5.766, 2.777, 9.714], [6.267, 5.416, 11.805], [1.979, 6.398, 9.802], [2.202, 9.848, 10.158], [10.014, 6.03, 13.644], [9.175, 4.836, 8.627], [6.327, 1.685, 5.231], [5.993, 0.391, 6.158], [7.151, 10.028, 10.207], [2.779, 9.826, 13.905], [0.166, 2.249, 5.864], [3.303, 5.57, 6.306], [10.066, 4.503, 13.01], [5.41, 5.811, 7.696], [2.508, 6.942, 6.723], [4.722, 9.354, 10.735], [5.156, 2.726, 11.21], [7.771, 8.772, 9.345], [2.224, 7.022, 8.315], [3.272, 8.268, 6.23], [9.987, 6.098, 7.961], [8.67, 9.215, 6.521], [1.891, 0.118, 5.69], [10.299, 9.478, 11.347], [4.352, 3.371, 7.567], [5.496, 1.21, 11.687], [10.084, 5.055, 5.558], [0.534, 0.724, 6.393], [9.773, 4.391, 10.05], [1.067, 7.062, 6.011], [0.098, 8.824, 16.157], [5.827, 3.874, 12.118], [8.748, 9.251, 8.143], [8.274, 3.358, 5.149], [9.363, 3.619, 7.588], [5.638, 2.512, 8.156], [3.601, 3.078, 11.32], [5.97, 10.207, 11.299], [2.582, 8.774, 15.128], [2.234, 3.143, 10.44], [4.597, 10.316, 5.591], [0.81, 0.624, 8.023], [6.348, 6.304, 8.896], [3.214, 8.843, 10.961], [1.691, 8.647, 16.452], [2.168, 0.381, 8.912], [7.698, 5.417, 8.891], [8.577, 7.811, 10.364], [2.14, 4.754, 9.917], [7.988, 5.217, 16.048], [9.265, 1.782, 14.478], [6.72, 9.479, 19.778], [1.521, 1.459, 23.019], [9.819, 8.194, 17.821], [8.295, 6.836, 17.414], [3.27, 7.858, 23.45], [3.27, 10.665, 23.391], [6.769, 10.667, 23.399], [6.772, 2.608, 23.449], [3.271, 5.416, 23.396], [5.792, 8.268, 15.158], [6.895, 4.25, 19.874], [5.114, 4.396, 18.122], [8.51, 5.462, 21.443], [-0.313, 6.83, 19.312], [8.519, 8.183, 21.635], [8.52, 1.461, 23.021], [5.019, 10.71, 21.438], [8.422, 4.267, 17.978], [-0.217, 4.299, 19.802], [5.121, 10.761, 19.283], [-0.178, 9.504, 19.504], [1.521, 6.71, 23.023], [6.789, 6.878, 19.552], [1.709, 7.183, 17.203], [8.509, 10.711, 21.437], [2.216, 2.07, 18.518], [6.768, 5.418, 23.404], [5.019, 5.462, 21.442], [5.022, 1.46, 23.023], [0.786, 6.113, 14.634], [4.868, 5.997, 19.351], [3.286, 10.005, 19.805], [3.27, 2.606, 23.449], [-0.229, 4.046, 21.923], [-0.189, 3.181, 18.003], [1.489, 5.842, 19.34], [1.518, 5.458, 21.441], [9.722, 4.032, 15.996], [3.272, 9.296, 21.92], [1.521, 2.931, 21.632], [5.021, 8.183, 21.638], [1.518, 10.706, 21.436], [2.117, 5.288, 15.775], [8.422, 5.685, 19.424], [-0.232, 10.665, 23.389], [-0.229, 7.858, 23.449], [6.874, 1.527, 19.503], [6.952, 0.344, 15.248], [-0.229, 9.295, 21.919], [5.392, 9.861, 17.605], [6.77, 4.051, 21.926], [8.532, 10.869, 19.221], [6.772, 7.859, 23.452], [3.271, 4.047, 21.923], [0.555, 1.937, 16.483], [6.665, 3.056, 18.226], [-0.228, 2.606, 23.448], [8.519, 6.712, 23.026], [5.023, 2.933, 21.637], [1.228, 4.679, 17.674], [6.514, 8.265, 17.947], [5.022, 6.711, 23.027], [8.521, 2.935, 21.635], [-0.231, 5.416, 23.394], [4.768, 1.957, 18.156], [1.521, 10.818, 19.237], [3.107, 6.858, 19.688], [1.52, 8.18, 21.634], [3.166, 4.299, 19.704], [6.77, 9.3, 21.923], [8.4, 1.649, 17.43], [0.081, 2.893, 15.015], [5.673, 6.422, 12.945], [5.25, 6.623, 14.62], [6.164, 5.647, 15.685], [7.011, 3.174, 15.993], [-0.287, 1.54, 19.257], [1.674, 3.428, 14.628], [3.272, 3.617, 16.549], [1.995, 9.972, 17.407], [3.57, 3.316, 18.26], [2.714, 1.503, 15.958], [8.683, 6.167, 14.555], [4.97, 7.14, 17.764], [8.655, 2.367, 11.766], [5.86, 9.822, 14.347], [7.928, 1.699, 15.692], [9.056, 4.017, 11.6], [1.711, 0.526, 13.993], [4.232, 10.567, 14.36], [8.325, 9.463, 17.778], [3.614, 6.179, 14.926], [10.369, 0.976, 12.213]]}, "notes_on_the_results": {"known_limit": "Where our DFT code holds a lanthanide's 4f shell in the core, it uses pslibrary's PAW files with an added f projector. That projector was set by agreement with VASP, so a repeat in VASP isn't wholly independent. "}, "run_times": ["melt and quench of 2 cells with the learned potential PET-MAD, 64 runs (167 atoms): 2,065 to 4,726 s each on 4 vCPUs (AMD EPYC, Intel Xeon).", "r²SCAN relaxation in our DFT code, 127 runs (167 atoms): 105 to 1,175 s each on 16 vCPUs (AMD EPYC, Intel Xeon).", "HSE06 single point in our DFT code, 4 runs (167 atoms): 451 to 855 s each on 16 vCPUs (AMD EPYC)."]}